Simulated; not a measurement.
{"formula": "CuFe2S3", "space_group": "Pnma", "property": "relaxed structure and ground state", "method": {"name": "r²SCAN", "program": "dft", "in_general": "The crystal is relaxed with density functional theory in a plane-wave PAW code, using r²SCAN, a meta-GGA functional, with spin. DFT starts from a learned potential's guess (PET-MAD or PET-OMat) where that lies near the starting structure, and from the starting structure too where the guess goes far. A few collinear magnetic orders are tried wherever a moment survives, and the relaxation keeps the starting symmetry unless such an order lowers it. All this is at 0 K, for perfectly ordered crystals, without zero-point energy, spin–orbit coupling, a Hubbard U or long-range dispersion forces."}, "structure": {"cell": {"a": 6.224, "b": 11.027, "c": 6.426}, "sites": [["Cu", "4c", 0.1194, 0.25, 0.0812], ["Fe", "8d", 0.1326, 0.0858, 0.5829], ["S", "4c", 0.2548, 0.25, 0.4103], ["S", "8d", 0.2357, 0.5857, 0.4104]], "relaxed_in": "r²SCAN", "starting_structure": "a measured one from the Crystallography Open Database", "before_relaxation": {"space_group": "Pnma", "cell": {"a": 6.22, "b": 11.1, "c": 6.46}, "sites": [["Cu", "4c", 0.1227, 0.25, 0.0836], ["Fe", "8d", 0.1366, 0.0871, 0.5852], ["S", "4c", 0.2577, 0.25, 0.4143], ["S", "8d", 0.233, 0.5846, 0.4116]]}}, "values": {"volume_Å3_per_atom": 18.38, "density_g_per_cm3": 4.09, "formation_energy_eV_per_atom": -0.56, "cohesive_energy_eV_per_atom": 4.24, "band_gap_eV": 0.81, "least_direct_gap_eV": 0.83, "magnetic_order": "antiferromagnetic", "net_spin_moment_μB_per_formula_unit": 0.0, "largest_atomic_spin_moment_μB": 3.24}, "measured": ["Measured at an unlisted temperature: a = 6.220 Å, b = 11.100 Å and c = 6.460 Å (McCammon et al., American Mineralogist 77, 937, 1992; COD 9001495). The relaxed volume is 1.1% smaller. In the measured cell, the relaxed fractional coordinates put every atom within 0.04 Å of its measured place."], "notes_on_the_results": {"notes": ["Relaxed CuFe₂S₃: space group Pnma, 24 atoms in the primitive cell, 18.38 Å³ per atom, 4.09 g/cm³", "Neighbours: Cu has 4 S (1 at 2.27, 1 at 2.28 and 2 at 2.30 Å) [CuS₄ tetrahedron, angles 104 to 114°]. Fe has 4 S (2 at 2.26, 1 at 2.28 and 1 at 2.29 Å) and 1 Fe at 2.73 Å [FeS₄ tetrahedron]. S1 has 2 Fe at 2.26 Å and 2 Cu at 2.27 and 2.28 Å. S2 has 3 Fe (1 at 2.26, 1 at 2.28 and 1 at 2.29 Å) and 1 Cu at 2.30 Å. The shortest Cu–Fe distance is 3.68 Å and Cu–Cu 3.79 Å.", "Formation energy: −0.560 eV per atom, from fcc Cu (space group Fm-3m), ferromagnetic bcc Fe (space group Im-3m) and orthorhombic S₈ (space group Fddd).", "Magnetism: antiferromagnetic, with no net moment. Spins are parallel out to 2.73 Å, and opposed in all of the Fe–Fe pairs at 3.62 Å and in all at 3.78 Å. The moments within atomic spheres, whose radii are about 0.4 of each atom's shortest bond and so grow with it, are Fe ±3.24, S2 ±0.05 μB.", "This is the lowest state found from 36 collinear starts. On the structure relaxed from parallel spins, rougher runs with fewer k-points give the states these energies in meV per Fe, by the share of Fe–Fe pairs that are opposed: this order (none at 2.77 Å, all at 3.68 Å and all at 3.79 Å), −345; none at 2.77 Å, none at 3.68 Å and all at 3.79 Å, −265; 1/4 at 2.77 Å, 3/4 at 3.68 Å and 3/4 at 3.79 Å, −255; half at 2.77 Å, half at 3.68 Å and half at 3.79 Å, −225; all at 2.77 Å, all at 3.68 Å and none at 3.79 Å, −164; parallel, 0. With each relaxed and with the full k-points, this state lies 380 meV per Fe below parallel spins. The list leaves out further states, from −225 up. In the list, the states at −164 and 0 are metals.", "Band gap (r²SCAN): 0.81 eV, indirect, from a point near k = (0.01, 0.08, 0.35) to the zone-boundary point k = (0.5, 0, 0.5). The least direct gap is 0.83 eV, at the zone-boundary point k = (0, 0.5, 0.5). Here k is in the reciprocal axes of the conventional cell."]}, "run_times": {"this_calculation": ["r²SCAN single point, 2 runs (24 atoms): 26 s (72 k-points, light settings) and 29 s (24 k-points, spin-polarised) on 4 vCPUs (AMD EPYC).", "r²SCAN single point, 35 runs (spin-polarised): from 19 s to 2.7 min (both of those: 24 atoms, 72 k-points, light settings) on 16 vCPUs, summing to 39 min.", "r²SCAN relaxation, 3 runs (24 atoms, spin-polarised): from 26 s (48 k-points, 5 steps) to 41 s (48 k-points, 6 steps) on 16 vCPUs (AMD EPYC), summing to 98 s.", "r²SCAN single point, 3 runs (24 atoms, 72 k-points, spin-polarised, light settings): 57 s to 1.8 min each on 16 vCPUs, summing to 3.7 min.", "r²SCAN single point with band energies, 3 runs (24 atoms, 90 k-points, spin-polarised): from 32 s (bands at 68 k-points) to 58 s (bands at 119 k-points) on 16 vCPUs (AMD EPYC), summing to 2.1 min.", "Together these used 12 vCPU-hours."]}}